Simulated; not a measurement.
{"formula": "SrAuSi3", "space_group": "I4mm", "property": "electron–phonon coupling and superconductivity", "method": {"name": "Harmonic phonons and their coupling to the electrons by linear response in PBEsol, with spin–orbit coupling, and then the isotropic Eliashberg equations, with an assumed μ* of 0.13, the conventional value (arXiv:cond-mat/9604124), which we take at the phonons' root mean square energy", "program": "dft", "known_error": "In our tests on 11 heavy superconductors it gave 0.4 to 3.4 times the measured transition temperatures, and typically 0.8 times."}, "notes": ["The mesh of phonons stands for a supercell 12 Å wide. The electrons' smearing of 0.4 eV, with which the phonons were calculated, can hide a weak charge-density wave. For the sums over the Fermi surface, the phonons and their coupling were interpolated onto a much denser mesh.", "Our own script gets the gap at 0 K, which is Δ and not 2Δ, from the isotropic transition by Mitrović's fit, the coherence length from that gap, and the penetration depth from λ and the plasma energy, as means over directions for a crystal without defects.", "It's in PBEsol since we don't run r²SCAN's linear response with spin–orbit coupling."], "caution": "Some of these results are doubtful; see the notes after them.", "values": {"electron_phonon_coupling_lambda": 0.43, "lambda_by_the_element_that_moves": {"Sr": 0.06, "Au": 0.09, "Si": 0.28}, "three_lowest_branches_share_of_lambda_percent": 24, "most_strongly_coupled_share_of_the_zone_that_gives_half_of_lambda_percent": 38, "superconducting_temperature_K": 0.54, "superconducting_temperature_at_other_mu_star_K": {"0.10": 1.2, "0.16": 0.21}, "superconducting_temperature_anisotropic_K": 0.69, "superconducting_temperature_by_mcmillans_formula_K": 0.68, "superconducting_temperature_by_allen_and_dynes_formula_K": 0.69, "superconducting_gap_meV": 0.083, "london_penetration_depth_nm": 48, "coherence_length_nm": 1500, "sommerfeld_coefficient_with_phonon_enhancement_mJ_per_K2_per_mol_of_formula_units": 4.3, "states_of_both_spins_at_fermi_level_per_eV_per_atom": 0.26, "plasma_energy_eV": 4.9, "root_mean_square_fermi_speed_1e6_m_per_s": 0.83, "coupling_weighted_logarithmic_mean_phonon_energy_meV": 19, "coupling_weighted_root_mean_square_phonon_energy_meV": 26, "lambda_times_mean_square_phonon_energy_meV2": 280, "phonon_energy_below_which_half_of_lambda_lies_meV": 18, "highest_phonon_energy_meV": 45}, "measured": ["The measured superconducting critical temperature is 1.54 K, by magnetisation and transport measurements, on a polycrystal (quoted by Barbero et al., arXiv:1801.03827, 2018).", "Measured: Sommerfeld coefficient 1.2 mJ/(K²·mol of atoms) (BaNiSn3 type, polycrystal, specific heat).", "Measured: superconducting temperature 1.6 K (BaNiSn3 type, polycrystal, zero magnetic field, electrical resistivity).", "Measured: superconducting temperature 1.6 K (BaNiSn3 type, polycrystal, zero field; sample made under high pressure, electrical resistivity)."], "structure": {"cell": {"a": 4.42, "c": 9.936}, "sites": [["Sr", "2a", 0, 0, 0], ["Au", "2a", 0, 0, 0.3656], ["Si", "2a", 0, 0, 0.6195], ["Si", "4b", 0, 0.5, 0.2431]], "relaxed_in": "r²SCAN", "starting_structure": "a calculated one from the Materials Project"}, "ground_state": {"method": "r²SCAN", "program": "dft", "energy_above_hull_meV_per_atom": 77, "magnetic_order": "none"}, "notes_on_the_results": {"notes": ["The values aren't for the structure given, but for the one to which it relaxes again in PBEsol without spin–orbit coupling, where its volume is 2.1% smaller.", "The anisotropic transition temperature is from equations that let the gap vary over the Fermi surface, and follow the density of states away from the Fermi level. At a quarter of that temperature, the middle 90% of the states at the Fermi level have gaps of 0.070 to 0.123 meV, a spread of 53% of their mean. With a transition under 1 K, that spread is unsure, and isn't among the values.", "With an eighth of the points on the mesh for the Fermi surface, λ comes out within 1%, and the transition within 0.1 K. The full mesh's density of states is within 3% of the converged one. The phonons' own mesh wasn't refined. At q = (0.5, 0, 0.5) in the reciprocal axes of the cell that is given, where a distortion would double the primitive cell, the phonons are merely interpolated, so an instability there could be missed."]}, "run_times": {"this_property": ["PBEsol single point, 2 runs (5 atoms): 3 s (5×5×5 k-mesh) and 6 s (972 k-points) on 4 vCPUs (AMD EPYC 9R45).", "PBEsol relaxation (5 atoms, 400 k-points, 6 steps): 7 s on 4 vCPUs (Intel Xeon 6975P-C).", "PBEsol+SOC DFPT electron–phonon coupling with its ground state, Boltzmann resistivity and Eliashberg equations (5 atoms, 432 k-points, 16-point q-mesh, 8,192-point fine k- and q-mesh): 67 min on 60 vCPUs (Intel Xeon).", "Together these used 67 vCPU-hours."]}}